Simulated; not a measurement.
{"formula": "Ca5Ag2In", "space_group": "I4/mcm", "property": "orbital make-up of the electronic states", "method": {"name": "r²SCAN, with Löwdin's projections of the states", "program": "our DFT code", "known_error": "In our tests on 61 crystals, our DFT code and VASP agreed within 0.05 eV on a centre and 1 point on a share nine times in ten, but another choice of orbitals often changes a share by 10 to 60% of itself, and typically moves a centre by 0.1 eV, or by 0.3 for an early metal's d and 0.7 for a metal's p."}, "notes": ["Our DFT code projects the states on free atoms' orbitals, made orthogonal by Löwdin's method, and our own script averages over energy, so counts and shares are approximate.", "A shell's centre is the mean energy of the middle 80% of its filled states, over all its element's atoms, and its marks are the means around their 10% and 90% points. Its count includes its share of the bonds, so a formally empty shell has one too.", "Energies are from the Fermi level, and states are counted down to −12 eV, or −17 for In 5s and In 5p. A shell may have gaps between its marks, so its centre is a mean and needn't be a level. Weight in a distant band can pull a mark far out, and the centre too.", "Densities of states are of both spins, and are converged to about 5%, except beside narrow peaks and in dips. Those at the Fermi level are averaged over about 0.1 eV, so beside a steep edge they take in its tail.", "The rest of the states lies in shells that aren't named, such as most elements' outer s, or in no orbital, as between the atoms. Most metals' empty p shells aren't projected on, so their neighbours' counts and shares take in part of that weight.", "The empty d shell of Ca is projected on for the shares, and not for the counts.", "The d shell of Ca is wide enough to take in part of the neighbours' states, so its weight at the Fermi level can be too high.", "These states are calculated without spin–orbit coupling, which would split In 5p."], "structure": {"cell": {"a": 8.099, "c": 14.828}, "sites": [["Ca", "4c", 0, 0, 0], ["Ca", "16l", 0.1706, 0.6706, 0.1433], ["Ag", "8h", 0.3772, 0.8772, 0], ["In", "4a", 0, 0, 0.25]], "relaxed_in": "r²SCAN", "starting_structure": "a calculated one from the Alexandria database"}, "values": {"filled_shells": {"Ag 4d": {"electrons_per_atom": 9.9, "centre_eV": -5.16, "lower_mark_eV": -5.6, "upper_mark_eV": -4.8}, "In 5s": {"electrons_per_atom": 1.7, "centre_eV": -5.28, "lower_mark_eV": -5.9, "upper_mark_eV": -2.7}, "In 5p": {"electrons_per_atom": 3.7, "centre_eV": -1.19, "lower_mark_eV": -2.4, "upper_mark_eV": -0.4}}, "states_at_the_fermi_level_per_eV_per_atom": 0.57, "mean_states_per_eV_per_atom_in_ranges_from_the_fermi_level": {"−1.5 to 0 eV": 0.53, "−0.3 to 0 eV": 0.56, "0 to 0.3 eV": 0.66, "0 to 1.5 eV": 0.81}, "shares_at_the_fermi_level_percent": {"Ca 3d": 49, "In 5p": 16, "Ag 4d": 1, "the rest": 33}, "states_at_the_fermi_level_per_eV_per_atom_of_its_element": {"Ca 3d": 0.45, "Ag 4d": 0.025, "In 5s": 0.022, "In 5p": 0.72}}, "ground_state": {"method": "r²SCAN", "program": "our DFT code", "energy_above_hull_meV_per_atom": 0, "magnetic_order": "none"}, "notes_on_the_results": {"notes": ["Within 1.5 eV of the Fermi level the density of states, per eV and atom and averaged over about 0.1 eV, is highest (1.36) at +1.00 eV. It stays above half of that from +0.18 to +1.18 eV. Within 1.5 eV of the Fermi level it is lowest (0.28) at +1.35 eV."]}, "run_times": {"this_property": ["Our DFT code, r²SCAN single point with density of states, 2 runs (16 atoms, 5×5×5 k-mesh, 10×10×10 k-mesh for the density of states): 44 to 48 s each on 16 vCPUs (AMD EPYC).", "Of these, the runs added for the analysis of the shells (methods run: r²SCAN) used 13 vCPU-minutes.", "Of these, the runs added for the analysis of the Fermi level (methods run: r²SCAN) used 12 vCPU-minutes.", "A calculation may also rest on runs that weren't added for it."]}}